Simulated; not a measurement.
{"material": "amorphous SiO₂/largely crystalline HfO₂ with an oxide layer of Ca", "family": "dipole layers between amorphous silica and largely crystalline hafnia", "design": {"dopant": "Ca", "codopant": null, "share": 50}, "added_cations_1e14_per_cm2": {"Ca": 7.26}, "method": "Learned potentials made this structure. NEP89 quenched the two films, and PET-MAD relaxed them, and then, with every mass set to 25 u, melted the middle of the stack at 5000 K, held it at 3200 K for 4.5 ps, cooled it to 1400 K in 9 ps and then to 100 K, and relaxed it. r²SCAN at 500 eV (PAW, Γ point, dipole correction) then relaxed it for up to 12 steps, towards 0.12 eV/Å. Atoms tagged 0 stayed where the potentials put them, and those tagged 2 moved as one body. The undoped stacks' and crystalline oxides' values were calculated beforehand in the DFT code, with the same PAW files. A threshold shift is the vacuum step of a blank, which is the same stack with a layer of HfO₂, less this stack's.", "check_against_measurements": "This method missed its check: for six elements, differences between mean shifts were 0.32 V off, where 0.25 was allowed and predicting no change gives 0.44. That supports a large change's direction, and not its size. The other quantities are unchecked. No measured shift was compared for Ca.", "limits": "There is no silicon channel, gate metal or fixed charge, and the layer was put at the interface by hand. The potentials have no explicit long-range electrostatics. PET-MAD's energies favour large dipoles more than r²SCAN's do, so it probably exaggerates differences between layers. The slab's free faces can set its gap. The melt's height is fixed by an assumed volume for each oxide, which the added thickness mostly repeats.", "note": "This is one small glass. Its step scatters from glass to glass by 0.6 to 1.2 V, depending on the layer, so only the mean of many is a prediction. A state's shares are as the DFT code divides it among the atoms, and another division would give other shares.", "zero_of_the_shifts": "The blank only adds HfO₂ to HfO₂, which should shift nothing, yet its vacuum step lies 0.26 ± 0.05 V from that of the stack with no layer, for an unknown cause. So the zero of these shifts is unsure by about that much, and those from the blank were mostly more negative than the measured ones.", "threshold_shift_of_all_cells_V": {"mean": -0.842, "standard_error": 0.079, "cells": 128, "mean_from_the_stack_with_no_layer": -0.578}, "r2SCAN": {"vacuum_step_hafnia_less_silica_eV": -0.645, "slab_gap_eV": 4.184, "highest_filled_state_shares": {"O": 0.92, "Si": 0.0, "Hf": 0.05, "Ca": 0.02}, "lowest_empty_state_shares": {"O": 0.5, "Si": 0.03, "Hf": 0.39, "Ca": 0.08}, "threshold_shift_V": -0.948, "largest_force_left_eV_per_angstrom": 0.041, "dopants": {"Ca": {"effective_coordination_number": 4.89, "oxygen_bond_angstrom": 2.365, "share_of_its_oxygens_on_Si": 0.4, "share_of_its_oxygens_on_Hf": 0.7}}, "Si_O_Si_bridges": 43, "oxygens_on_one_Si": 10, "O_O_bonds": 0}, "structure_from_the_learned_potentials": {"cell_angstrom": [10.5, 10.5, 28.0], "elements": "O O O Si O Si O Si O O O Si Si O Si O Si O O Si O O O Si Si O O O Si Si O Si O Si O Si O Si O Si O O Si O Si O O O O Si O O O O O O O O O O Si O Si O Si O O O O O Si O O O O O Hf O Hf Hf Hf Hf O O O O Hf O O Hf O O Hf O O Hf O O Hf O O O Hf O O O O Hf O Hf Hf O O O Hf O Hf O Hf O Hf O O Hf O O O O O O O O O O Hf Hf O Hf O Hf O O Hf O Ca O O O Ca O O Ca O Ca O Ca O Ca Ca Ca", "tags": "0001011001011100000101101101110001101010100110110100101011000011010100011111211122112121222222122211211121212212221112121112222121121121221221121111111111111111", "positions_angstrom": [[5.747, 2.725, 7.362], [1.735, 3.892, 5.393], [0.318, 4.396, 7.54], [6.134, 3.258, 8.835], [6.294, 5.914, 7.222], [3.608, 3.733, 10.359], [2.232, 3.979, 9.474], [0.259, 4.372, 5.913], [9.318, 0.576, 5.132], [9.765, 4.071, 12.605], [5.131, 6.697, 5.126], [9.703, 9.897, 10.491], [0.938, 4.889, 8.998], [5.266, 0.064, 14.37], [8.843, 1.992, 5.792], [10.344, 5.91, 5.509], [7.461, 5.685, 8.324], [9.013, 8.357, 5.772], [1.593, 8.544, 7.496], [6.64, 9.228, 10.509], [6.5, 4.325, 5.171], [5.662, 8.859, 9.324], [9.787, 10.166, 12.091], [5.953, 2.95, 5.773], [1.493, 8.067, 9.045], [6.769, 8.066, 11.675], [3.918, 0.04, 8.359], [10.308, 4.802, 10.149], [10.156, 5.352, 11.715], [4.186, 8.946, 8.68], [9.634, 3.344, 5.302], [9.035, 6.769, 5.974], [1.346, 0.962, 8.164], [5.102, 1.7, 14.125], [6.173, 2.476, 15.103], [6.416, 5.857, 5.593], [0.339, 8.81, 9.979], [2.049, 9.017, 6.013], [6.456, 2.106, 9.944], [10.226, 0.905, 8.195], [7.187, 6.425, 9.732], [4.352, 7.884, 7.465], [3.193, 3.701, 6.121], [1.348, 6.47, 8.959], [7.384, 6.528, 11.349], [0.735, 9.336, 5.156], [2.968, 8.454, 9.657], [6.578, 5.499, 12.261], [9.304, 1.963, 7.361], [5.454, 1.557, 11.111], [8.743, 6.346, 7.546], [9.842, 10.011, 7.468], [0.986, 6.017, 12.318], [4.4, 3.028, 5.208], [8.184, 9.45, 10.096], [3.531, 5.275, 6.602], [4.906, 4.152, 9.429], [3.964, 2.09, 10.675], [7.236, 1.981, 5.457], [2.794, 10.474, 6.121], [9.833, 9.723, 5.868], [7.792, 6.409, 5.018], [9.933, 0.481, 13.573], [9.872, 9.625, 14.525], [3.943, 6.858, 6.229], [9.874, 0.836, 9.762], [7.516, 4.09, 8.641], [8.965, 6.513, 11.677], [2.828, 7.73, 5.415], [3.059, 2.506, 7.244], [2.815, 0.906, 7.473], [5.942, 10.48, 11.299], [3.92, 2.676, 16.963], [3.606, 2.207, 14.048], [8.053, 4.448, 15.266], [3.813, 7.91, 17.04], [0.426, 5.561, 22.551], [2.105, 2.969, 19.316], [5.608, 3.81, 16.916], [8.371, 2.193, 15.91], [2.177, 8.226, 21.447], [7.424, 5.562, 22.551], [9.364, 5.813, 18.251], [0.703, 1.41, 13.735], [7.426, 6.814, 20.968], [5.767, 7.757, 19.318], [9.175, 8.225, 21.45], [1.363, 0.72, 17.843], [7.423, 4.09, 21.164], [5.672, 2.974, 21.453], [0.424, 9.34, 21.164], [9.173, 4.414, 22.979], [7.426, 0.31, 22.557], [7.423, 1.564, 20.976], [7.562, 8.004, 17.103], [0.425, 0.309, 22.558], [5.68, 9.662, 22.979], [2.175, 4.412, 22.981], [0.366, 7.0, 18.772], [6.714, 5.582, 17.495], [7.428, 9.343, 21.16], [8.501, 0.312, 16.719], [7.637, 6.871, 18.787], [3.945, 10.481, 18.363], [5.67, 1.606, 22.93], [7.252, 2.743, 17.365], [2.173, 6.854, 22.919], [2.417, 9.476, 17.568], [5.675, 6.857, 22.921], [3.924, 5.562, 22.549], [9.248, 8.906, 16.34], [3.921, 4.089, 21.161], [9.173, 9.661, 22.982], [9.176, 1.604, 22.93], [4.14, 8.738, 14.841], [1.797, 4.215, 15.239], [2.995, 5.476, 16.135], [2.172, 1.602, 22.932], [7.143, 6.363, 15.657], [5.672, 4.416, 22.975], [0.366, 2.254, 18.589], [9.016, 7.11, 15.287], [8.519, 1.278, 13.914], [2.173, 2.972, 21.456], [0.424, 6.813, 20.966], [3.925, 6.814, 20.966], [2.177, 9.66, 22.977], [0.426, 8.526, 17.332], [9.177, 6.855, 22.923], [5.518, 2.702, 19.246], [2.27, 8.014, 19.262], [0.425, 1.562, 20.974], [10.183, 2.769, 16.717], [1.496, 5.946, 17.464], [9.173, 2.974, 21.455], [4.054, 6.949, 18.777], [3.922, 1.563, 20.974], [5.678, 8.226, 21.447], [6.017, 7.766, 14.646], [3.927, 0.309, 22.557], [3.929, 9.342, 21.163], [2.885, 6.899, 14.791], [3.784, 1.881, 18.799], [0.425, 4.089, 21.164], [4.469, 6.106, 13.041], [9.174, 8.137, 19.356], [9.146, 2.522, 19.393], [5.823, 2.094, 12.605], [2.081, 1.752, 15.595], [3.484, 4.472, 11.761], [3.61, 8.451, 13.027], [1.416, 7.92, 13.299], [4.144, 5.182, 17.94], [7.084, 9.587, 13.559], [2.654, 9.898, 15.642], [7.628, 3.632, 13.141], [5.073, 5.138, 15.403], [7.372, 1.15, 18.846], [10.194, 5.06, 16.078], [1.695, 3.556, 13.065]]}, "structure_after_r2SCAN": {"cell_angstrom": [10.5, 10.5, 28.0], "elements": "O O O Si O Si O Si O O O Si Si O Si O Si O O Si O O O Si Si O O O Si Si O Si O Si O Si O Si O Si O O Si O Si O O O O Si O O O O O O O O O O Si O Si O Si O O O O O Si O O O O O Hf O Hf Hf Hf Hf O O O O Hf O O Hf O O Hf O O Hf O O Hf O O O Hf O O O O Hf O Hf Hf O O O Hf O Hf O Hf O Hf O O Hf O O O O O O O O O O Hf Hf O Hf O Hf O O Hf O Ca O O O Ca O O Ca O Ca O Ca O Ca Ca Ca", "tags": "0001011001011100000101101101110001101010100110110100101011000011010100011111211122112121222222122211211121212212221112121112222121121121221221121111111111111111", "positions_angstrom": [[5.747, 2.725, 7.362], [1.735, 3.892, 5.393], [0.318, 4.396, 7.54], [6.128, 3.266, 8.835], [6.294, 5.914, 7.222], [3.572, 3.666, 10.293], [2.195, 3.948, 9.434], [0.259, 4.372, 5.913], [9.318, 0.576, 5.132], [9.668, 3.999, 12.517], [5.131, 6.697, 5.126], [9.651, 9.828, 10.415], [0.916, 4.879, 8.993], [5.091, -0.09, 14.256], [8.843, 1.992, 5.792], [10.344, 5.91, 5.509], [7.461, 5.685, 8.324], [9.013, 8.357, 5.772], [1.593, 8.544, 7.496], [6.631, 9.193, 10.465], [6.5, 4.325, 5.171], [5.639, 8.794, 9.304], [9.68, 10.01, 12.014], [5.953, 2.95, 5.773], [1.488, 8.042, 9.034], [6.777, 8.058, 11.649], [3.918, 0.04, 8.359], [10.245, 4.778, 10.091], [10.096, 5.29, 11.668], [4.169, 8.941, 8.678], [9.634, 3.344, 5.302], [9.035, 6.769, 5.974], [1.346, 0.962, 8.164], [4.906, 1.541, 14.013], [5.94, 2.293, 15.035], [6.416, 5.857, 5.593], [0.3, 8.758, 9.921], [2.049, 9.017, 6.013], [6.443, 2.121, 9.951], [10.226, 0.905, 8.195], [7.158, 6.417, 9.721], [4.352, 7.884, 7.465], [3.193, 3.701, 6.121], [1.356, 6.447, 8.946], [7.354, 6.506, 11.34], [0.735, 9.336, 5.156], [2.951, 8.446, 9.646], [6.531, 5.475, 12.231], [9.304, 1.963, 7.361], [5.385, 1.5, 11.032], [8.743, 6.346, 7.546], [9.842, 10.011, 7.468], [0.944, 5.92, 12.24], [4.4, 3.028, 5.208], [8.144, 9.409, 9.96], [3.531, 5.275, 6.602], [4.88, 4.146, 9.402], [3.913, 2.018, 10.522], [7.236, 1.981, 5.457], [2.794, 10.474, 6.121], [9.833, 9.723, 5.868], [7.792, 6.409, 5.018], [9.757, 0.338, 13.477], [9.668, 9.491, 14.431], [3.943, 6.858, 6.229], [9.864, 0.797, 9.755], [7.516, 4.09, 8.641], [8.937, 6.482, 11.648], [2.828, 7.73, 5.415], [3.059, 2.506, 7.244], [2.815, 0.906, 7.473], [5.904, 10.445, 11.207], [3.667, 2.468, 16.79], [3.399, 1.998, 13.889], [7.871, 4.235, 15.09], [3.594, 7.728, 16.872], [0.168, 5.323, 22.351], [1.851, 2.755, 19.123], [5.378, 3.586, 16.799], [8.137, 2.041, 15.768], [1.919, 7.987, 21.246], [7.167, 5.324, 22.351], [9.139, 5.605, 18.032], [0.52, 1.274, 13.609], [7.168, 6.576, 20.767], [5.522, 7.525, 19.122], [8.917, 7.987, 21.249], [1.109, 0.492, 17.673], [7.165, 3.852, 20.963], [5.414, 2.736, 21.253], [0.166, 9.102, 20.963], [8.916, 4.176, 22.778], [7.168, 0.071, 22.357], [7.165, 1.325, 20.775], [7.308, 7.77, 16.925], [0.167, 0.07, 22.357], [5.422, 9.424, 22.778], [1.917, 4.174, 22.78], [0.13, 6.785, 18.576], [6.501, 5.345, 17.32], [7.17, 9.104, 20.96], [8.197, 0.099, 16.52], [7.396, 6.637, 18.602], [3.704, 10.264, 18.163], [5.412, 1.368, 22.729], [7.064, 2.586, 17.244], [1.915, 6.616, 22.718], [2.17, 9.261, 17.387], [5.417, 6.619, 22.72], [3.666, 5.323, 22.349], [9.001, 8.703, 16.21], [3.664, 3.85, 20.96], [8.915, 9.422, 22.781], [8.918, 1.366, 22.729], [3.943, 8.59, 14.711], [1.607, 4.032, 15.063], [2.808, 5.287, 15.949], [1.914, 1.364, 22.731], [6.913, 6.149, 15.487], [5.414, 4.178, 22.775], [0.119, 2.031, 18.417], [8.767, 6.966, 15.082], [8.333, 1.135, 13.76], [1.915, 2.733, 21.256], [0.167, 6.575, 20.765], [3.667, 6.576, 20.765], [1.919, 9.421, 22.776], [0.193, 8.314, 17.146], [8.919, 6.617, 22.723], [5.253, 2.485, 19.029], [2.015, 7.814, 19.073], [0.167, 1.323, 20.774], [9.967, 2.561, 16.538], [1.291, 5.767, 17.264], [8.915, 2.735, 21.254], [3.801, 6.746, 18.6], [3.664, 1.324, 20.773], [5.42, 7.987, 21.246], [5.794, 7.582, 14.502], [3.669, 0.071, 22.356], [3.672, 9.103, 20.962], [2.712, 6.74, 14.638], [3.518, 1.654, 18.609], [0.167, 3.85, 20.963], [4.33, 6.021, 12.944], [8.926, 7.918, 19.145], [8.891, 2.27, 19.195], [5.663, 2.013, 12.542], [1.86, 1.566, 15.454], [3.436, 4.338, 11.719], [3.434, 8.329, 12.898], [1.238, 7.841, 13.242], [3.92, 4.985, 17.769], [6.966, 9.424, 13.608], [2.388, 9.692, 15.456], [7.528, 3.497, 12.958], [4.88, 4.948, 15.249], [7.104, 0.913, 18.645], [10.013, 4.853, 15.864], [1.596, 3.365, 12.92]]}, "run_times": ["melt and quench of 2 cells with the learned potential PET-MAD, 64 runs (160 atoms): 2,224 to 5,007 s each on 4 vCPUs (AMD EPYC, Intel Xeon).", "r²SCAN relaxation, 128 runs (160 atoms): 94 to 841 s each on 16 vCPUs (AMD EPYC, Intel Xeon).", "HSE06 single point, 4 runs (160 atoms): 440 to 697 s each on 16 vCPUs (AMD EPYC, Intel Xeon)."]}